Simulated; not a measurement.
{"formula": "Ag6GaAl5", "space_group": "C2/m", "property": "relaxed structure and formation energy", "method": {"name": "r²SCAN", "program": "dft", "known_error": "On alloys and other crystals with few anions or none in our tests, it missed measured formation enthalpies by 0.05 eV per atom and volumes by 1.5% on average. Its competing phases and elements may have used any of our builds. Put on one zero, their energies agreed within 0.13 meV per atom in nine of ten, but about one magnetic run in fifty ended in another state."}, "notes": ["A learned potential took the relaxation's first steps, and DFT finished it. No distortion of lower symmetry was looked for, except any that an order of spins or orbitals brings, so the crystal may be unstable against one.", "The hull is built from a list of measured and predicted phases of these elements, in the same method. Most of those were relaxed by a learned potential and then loosely by DFT, which in a few left the potential's cell as it was.", "In our tests the cohesive energies of 22 transition metals missed by 0.4 eV per atom on average, and a compound carries its elements' errors in proportion.", "The states at the Fermi level are averaged over about 0.1 eV.", "A label such as Ag1 counts that element's sites, in the structure's order.", "The formation energy is relative to fcc Ag, α-Ga and fcc Al.", "Our list of phases has no other structure of this formula, so none was compared."], "structure": {"cell": {"a": 9.118, "b": 8.657, "c": 5.132, "beta": 101.87}, "sites": [["Ag", "4i", 0.2527, 0, 0.7452], ["Ag", "8j", 0.2463, 0.3323, 0.75], ["Ga", "2a", 0, 0, 0], ["Al", "2d", 0, 0.5, 0.5], ["Al", "4g", 0, 0.3326, 0], ["Al", "4h", 0, 0.1652, 0.5]], "relaxed_in": "r²SCAN", "before_relaxation": {"source": "a calculated one from the Alexandria database", "space_group": "C2/m", "cell": {"a": 9.057, "b": 9.253, "c": 4.978, "beta": 99.18}, "sites": [["Ag", "4i", 0.2507, 0, 0.7461], ["Ag", "8j", 0.2477, 0.3317, 0.7497], ["Ga", "2a", 0, 0, 0], ["Al", "2d", 0, 0.5, 0.5], ["Al", "4g", 0, 0.3361, 0], ["Al", "4h", 0, 0.169, 0.5]]}}, "values": {"formation_energy_eV_per_atom": -0.002, "energy_above_hull_meV_per_atom": 41, "cohesive_energy_eV_per_atom": 3.17, "band_gap_eV": 0.0, "states_at_fermi_level_per_eV_per_atom": 0.29, "unenhanced_sommerfeld_coefficient_mJ_per_K2_per_mol_of_atoms": 0.68, "density_g_per_cm3": 7.14, "volume_Å3_per_atom": 16.52, "magnetic_order": "none", "dimensions_of_bonding": 3, "is_polar": false, "nearest_neighbours_Å": {"Ag–Al": 2.76, "Ag–Ga": 2.81}, "neighbours": {"Ag1": "5 Al (2 at 2.77, 2 at 2.78 and 1 at 2.80 Å), 1 Ga at 2.87 Å and 6 Ag (2 at 2.88, 2 at 2.93 and 2 at 2.97 Å) [cuboctahedron]", "Ag2": "5 Al at 2.76 to 2.87 Å, 1 Ga at 2.81 Å and 6 Ag at 2.88 to 2.97 Å [cuboctahedron]", "Ga": "6 Ag (4 at 2.81 and 2 at 2.87 Å) and 6 Al (2 at 2.88 and 4 at 2.94 Å) [cuboctahedron]", "Al1": "6 Ag (4 at 2.76 and 2 at 2.80 Å) and 6 Al (2 at 2.90 and 4 at 2.95 Å) [cuboctahedron]", "Al2": "6 Ag (2 at 2.77, 2 at 2.80 and 2 at 2.81 Å), 1 Ga at 2.88 Å and 5 Al (1 at 2.90 and 4 at 2.95 Å) [cuboctahedron]", "Al3": "6 Ag (2 at 2.76, 2 at 2.78 and 2 at 2.87 Å), 4 Al (1 at 2.86, 1 at 2.90 and 2 at 2.95 Å) and 2 Ga at 2.94 Å [cuboctahedron]"}, "lowest_mixture_of_other_formulas": [{"formula": "AgAl", "space_group": "Pmmn", "share_of_atoms": 0.75, "formation_energy_eV_per_atom": -0.043, "structure_is_from": "Alexandria"}, {"formula": "Ag3Al", "space_group": "R3", "share_of_atoms": 0.167, "formation_energy_eV_per_atom": -0.064, "structure_is_from": "the Materials Project"}, {"formula": "Ga", "share_of_atoms": 0.083}], "energy_above_that_mixture_meV_per_atom": 41}, "notes_on_the_results": {"notes": ["No lower state came from starting with parallel spins."]}, "run_times": {"relaxation_and_ground_state": ["The learned potential PET-MAD, first guess at the structure, which DFT may not use (12 atoms): 11 s on 4 vCPUs (Intel Xeon).", "r²SCAN single point, 2 runs (12 atoms): 12 s (48 k-points, spin-polarised) and 13 s (196 k-points, light settings) on 4 vCPUs (AMD EPYC).", "r²SCAN single point, 3 runs (12 atoms): from 11 s to 15 s (both of those: 196 k-points, spin-polarised, light settings) on 16 vCPUs (AMD EPYC), summing to 38 s.", "r²SCAN relaxation, 2 runs (12 atoms): 10 s (196 k-points, 6 steps) and 29 s (480 k-points, 8 steps) on 16 vCPUs (AMD EPYC).", "r²SCAN single point with band energies (12 atoms, 288 k-points, bands at 320 k-points): 13 s on 16 vCPUs (AMD EPYC).", "Together these used 26 vCPU-minutes."]}}